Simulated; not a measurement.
{"formula": "Y2Ru3Zn", "space_group": "R-3m", "property": "plasma frequency and Fermi velocity", "method": {"name": "r²SCAN", "program": "The DFT code and BoltzTraP2 26.3.1", "known_error": "In our tests on 28 metals, its plasma frequencies missed the measured ones by 13% in the median and were mostly too high, most of all in the magnets Fe and FeSn, at 1.7 and 2.6 times the measured."}, "notes": ["BoltzTraP2 interpolated the bands from 1469 irreducible k-points. The sums over the Fermi surface are at 300 K, without spin–orbit coupling. The plasma frequency is Drude's, unscreened. All electrons are taken to have one mean free path λ, which isn't calculated. Correlations that make electrons heavier are left out.", "These are the figures of the magnetic order that is given, and can change much with that order.", "The remaining notes are on the crystal's structure and ground state.", "r²SCAN can give a metal moments that are too large, or that the real one lacks, and can choose the wrong order."], "caution": "The crystal's structure or ground state is in some doubt; see the notes after the results.", "values": {"plasma_frequency_eV": 4.24, "rms_fermi_velocity_1e5_m_per_s": 4.67, "resistivity_times_mean_free_path_1e-16_ohm_m2": 13.5, "lowest_plasma_frequency_eV": 3.92, "highest_plasma_frequency_eV": 4.39, "resistivity_times_mean_free_path_along_best_axis_1e-16_ohm_m2": 12.2, "resistivity_times_mean_free_path_along_worst_axis_1e-16_ohm_m2": 16.8, "spin_polarisation_of_current_percent": -21}, "structure": {"cell": {"a": 5.342, "c": 12.947}, "sites": [["Y", "6c", 0, 0, 0.3769], ["Ru", "9d", 0.5, 0, 0.5], ["Zn", "3a", 0, 0, 0]], "relaxed_in": "r²SCAN", "starting_structure": "a calculated one from the Alexandria database"}, "ground_state": {"method": "r²SCAN", "program": "dft", "energy_above_hull_meV_per_atom": 1, "magnetic_order": "ferromagnetic", "kind_of_order_is_decided_in_this_method": false}, "notes_on_the_results": {"notes": ["The plasma frequency is 4.39 eV in the ab plane and 3.92 along c, with a root mean square of 4.24.", "The resistivity times λ is 12.2 × 10⁻¹⁶ Ω m² in the ab plane and 16.8 along c, with a harmonic mean of 13.5.", "The mean plasma frequency is 2.66 eV for the majority spin and 3.30 eV for the minority spin, which add in squares. In these sums the two spins have 0.27 and 0.29 states per eV and atom, with root-mean-square velocities of 4.20 and 5.06 × 10⁵ m/s. With one relaxation time, the current's spin polarisation is 21%, in favour of the minority spin.", "The remaining notes are on the crystal's structure and ground state.", "The magnetic order is undecided, since the lowest states are too close to rank with confidence.", "The ground state leaves out spin–orbit coupling, which is strong on Ru, and can change or remove the moments, and with them the order and any gap."]}, "run_times": {"this_property": ["r²SCAN single point with band energies, 8 runs (6 atoms, 1,024 k-points, spin-polarised): from 10 s (bands at 85 k-points) to 24 s (bands at 320 k-points) on 16 vCPUs (AMD EPYC), summing to 2.3 min.", "BoltzTraP2, band interpolation and Boltzmann transport, 4 runs (6 atoms): from 6 s (16 bands, 85 irreducible k-points) to 21 s (16 bands, 1,469 irreducible k-points) on 4 vCPUs (AMD EPYC), summing to 43 s.", "Together these used 40 vCPU-minutes."]}}